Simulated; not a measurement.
{"formula": "Rh2AuGa2", "space_group": "P4/mbm", "property": "orbital make-up of the electronic states", "method": {"name": "r²SCAN, with Löwdin's projections of the states", "program": "our DFT code", "known_error": "In our tests on 61 crystals, our DFT code and VASP agreed within 0.05 eV on a centre and 1 point on a share nine times in ten, but another choice of orbitals often changes a share by 10 to 60% of itself, and typically moves a centre by 0.1 eV, or by 0.3 for an early metal's d and 0.7 for a metal's p."}, "notes": ["Our DFT code projects the states on free atoms' orbitals, made orthogonal by Löwdin's method, and our own script averages over energy, so counts and shares are approximate.", "A shell's centre is the mean energy of the middle 80% of its filled states, over all its element's atoms, and its marks are the means around their 10% and 90% points. Its count includes its share of the bonds, so a formally empty shell has one too.", "Energies are from the Fermi level, and states are counted down to −12 eV, or −17 for Ga 4s and Ga 4p. A shell may have gaps between its marks, so its centre is a mean and needn't be a level. Weight in a distant band can pull a mark far out, and the centre too.", "Densities of states are of both spins, and are converged to about 5%, except beside narrow peaks and in dips. Those at the Fermi level are averaged over about 0.1 eV, so beside a steep edge they take in its tail.", "The rest of the states lies in shells that aren't named, such as most elements' outer s, or in no orbital, as between the atoms. Most metals' empty p shells aren't projected on, so their neighbours' counts and shares take in part of that weight.", "These states are calculated without spin–orbit coupling, which would split Au 5d."], "structure": {"cell": {"a": 7.124, "c": 2.908}, "sites": [["Rh", "4g", 0.1513, 0.6513, 0], ["Au", "2b", 0, 0, 0.5], ["Ga", "4h", 0.3559, 0.8559, 0.5]], "relaxed_in": "r²SCAN", "starting_structure": "a calculated one from the Alexandria database"}, "values": {"filled_shells": {"Rh 4d": {"electrons_per_atom": 8.5, "centre_eV": -2.39, "lower_mark_eV": -5.0, "upper_mark_eV": -0.9}, "Au 5d": {"electrons_per_atom": 9.7, "centre_eV": -4.53, "lower_mark_eV": -5.9, "upper_mark_eV": -2.3}, "Ga 4s": {"electrons_per_atom": 1.1, "centre_eV": -7.47, "lower_mark_eV": -9.6, "upper_mark_eV": -3.4}, "Ga 4p": {"electrons_per_atom": 2.1, "centre_eV": -4.15, "lower_mark_eV": -7.8, "upper_mark_eV": -0.9}}, "states_at_the_fermi_level_per_eV_per_atom": 0.42, "mean_states_per_eV_per_atom_in_ranges_from_the_fermi_level": {"−1.5 to 0 eV": 0.85, "−0.3 to 0 eV": 0.45, "0 to 0.3 eV": 0.33, "0 to 1.5 eV": 0.31}, "shares_at_the_fermi_level_percent": {"Rh 4d": 47, "Ga 4p": 33, "Au 5d": 7, "Ga 4s": 3, "the rest": 10}, "states_at_the_fermi_level_per_eV_per_atom_of_its_element": {"Rh 4d": 0.49, "Au 5d": 0.15, "Ga 4s": 0.03, "Ga 4p": 0.34}}, "ground_state": {"method": "r²SCAN", "program": "our DFT code", "energy_above_hull_meV_per_atom": 106, "magnetic_order": "none"}, "notes_on_the_results": {"notes": ["Within 1.5 eV of the Fermi level the density of states, per eV and atom and averaged over about 0.1 eV, is highest (1.65) at the lower end of that range. Within 1.5 eV of the Fermi level it is lowest (0.27) at +0.70 eV."]}, "run_times": {"this_property": ["Our DFT code, r²SCAN single point with density of states (10 atoms, 300 k-points, 1,863-point k-mesh for the density of states): 15 s on 16 vCPUs (AMD EPYC)."]}}